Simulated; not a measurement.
{"title": "Co-reactant's ligand exchange, on hydroxylated α-Al₂O₃(0001), with 15.3 bridging OH per nm²: first BCl₃ binds at O–H and loses Cl as HCl; and in this step H₂O replaces the grafted group's Cl with OH, releasing HCl", "sort": "co-reactant's ligand exchange", "process": "Steps of this sort occur in a co-reactant's half-cycle of atomic layer deposition. These molecules and this surface are one of many combinations that were calculated for comparison, and need not be a working process.", "equation": "O–BCl₂* + H₂O → O–BCl(OH)* + HCl", "notation": "A star marks what is bound to the surface. The atoms before a grafted atom count the surface's hydrogens that its ligands have taken, and it may be bonded to more.", "surface": "hydroxylated α-Al₂O₃(0001), with 15.3 bridging OH per nm², carrying the product of O–H* + BCl₃ → O–BCl₂* + HCl. Its B atom is bonded to one O of the face's own", "molecules": ["BCl₃, boron trichloride", "H₂O, water", "HCl, hydrogen chloride"], "series": [{"series": "on several surfaces: first BCl₃ binds at X–H and loses Cl as HCl; and in this step H₂O replaces the grafted group's Cl with OH, releasing HCl", "what_changes": "the surface", "here": "hydroxylated α-Al₂O₃(0001), with 15.3 bridging OH per nm²"}, {"series": "on hydroxylated α-Al₂O₃(0001), with 15.3 bridging OH per nm²: first MCl₃ binds at O–H and loses Cl as HCl; and in this step H₂O replaces the grafted group's Cl with OH, releasing HCl", "what_changes": "the central atom M", "here": "B"}], "method": {"slab": "The slab was cut from the bulk crystal, with 4 Al–O₃–Al layers, of which the lowest is held. Each outer Al was replaced by three H. Its back is bare and relaxed. The cell has r²SCAN+rVV10's own lattice constants. For this record DFT relaxed all but the 35 held atoms of the slab's 156 (Al₄₉BH₂₀O₈₄Cl₂), in a periodic cell of 12.58 by 12.58 Å at 120° (1.37 nm²) that is 22.5 Å high. Any DFT that went into making the slab beforehand, as for its lattice constants, was done in our DFT code, another plane-wave PAW code.", "dft": "Plane-wave PAW DFT in VASP 6.6.1, with a cutoff of 500 eV, the Γ point alone, Gaussian smearing of 0.01 eV and a dipole correction. Each gas is one molecule in a box, at the same cutoff. The PAW datasets are VASP's Al, B_GW, Cl_h, H_GW and O_GW_new, whose projectors are applied in real space on slabs. Structures were converged on r²SCAN+rVV10's own forces, to 0.03 eV/Å unless a doubt says otherwise, by our optimiser, in which a learned potential only chooses the next point. Each energy is then a single point from a fresh start, with its total moment held at a whole number. Where a closed shell on a slab had orbitals that polarise easily, or a narrow gap, a start with opposed moments was tried too, and a triplet if that won, if the gap was narrow or, in r²SCAN+rVV10, if one atom had filled and empty levels close together. A molecule with a small gap was tried at other total moments. Other methods began from r²SCAN+rVV10's moments, and on a slab kept an open shell's total. The lowest state is given, and that search can miss a lower one. The values in HSE06-D3(BJ), rev-vdW-DF2 and RPBE are such single points on r²SCAN+rVV10's structures, and not those methods' own minima or saddles. RPBE has no dispersion term, so can put a state that dispersion binds, as it does a large adsorbed molecule, far too high. Short launches in RPBE start each run, seed its spins, and print the charges of r²SCAN+rVV10's orbitals, which they then hold still. Their energies and forces, of which VASP can warn, aren't used.", "search": "Paths were searched with the potential PET-MAD (PET-MAD-S 1.6, learned from r²SCAN without spin), with D3(BJ) added. From 6 choices of reacting atoms it relaxed 232 poses with the bonds half made, tried to climb from 26 of them to saddles, and drove the bonds from 20 other starts, and found 7 paths, repeats included. The choices were of these sorts: at the grafted B, with the molecule's hydrogen going straight to the Cl; at the grafted B, with the molecule's proton passed on by an OH bonded to two Al. A second learned potential made 138 further searches for saddles and relaxed 200 poses of the adsorbed gas. 5 of the lowest paths were then tried in DFT. The record gives one that runs downhill from the gas if there is one, and otherwise the lowest, preferring those without side reactions. Each saddle has a negative curvature in DFT, and was followed down on both sides. A lower path, or another reaction altogether, may exist. Any barrier between the gas and the path's start wasn't searched for in DFT.", "zero_point_terms": "They are harmonic, from the vibrations of 7 atoms at and around the reacting bonds, with all the others held. Each is for r²SCAN+rVV10's own states, and needn't suit a method whose value is between others. DFT's are from central differences of 0.03 Å, which soften the turning of an X–H, so that a free H₂'s or HF's reads up to about 200i cm⁻¹. "}, "known_errors": ["This sort of step missed our check against measurements. Against 4 measured apparent activation energies, of silanes with silica's OH and of water with Al–CH₃, with zero-point terms added, r²SCAN+rVV10 was off by 0.27 eV on average (31% of their mean size), and too low in 2. On the same structures the error was 0.26 eV (30%) in HSE06-D3(BJ), 0.28 eV (33%) in rev-vdW-DF2, 0.48 eV (56%) in RPBE. Of 5 differences over 0.3 eV between those cases, r²SCAN+rVV10 had the right sign in 3, and was off by 0.45 eV (55%) on average. One reference was measured in supercritical CO₂, and one is our slope through two measured rates. No barrier of a metal precursor, or on a nitride, was checked. As a rough test of energies, one molecule's ligand exchanges in r²SCAN+rVV10 released this share of a whole cycle's measured heat, which includes the film's condensation: 72% for Al₂O₃. These checks, and any counts of repeated searches, are from calculations in our DFT code, another code. On our DFT code's structures for 81 cases, VASP's barriers and energies differed from that code's by a mean 0.016 eV in r²SCAN+rVV10 (1.4% of their mean size), by 0.009 eV or less in HSE06-D3(BJ) and RPBE (under 1%), and by 0.031 eV in rev-vdW-DF2 (3%). In the 38 quickest of 64 cases that were repeated whole, r²SCAN+rVV10's values differed by a median 0.013 eV (1%). But three of those searches ended with another path or site, and had values up to fourfold, or 1.5 eV, apart.", "In 97 random steps of this kind, searched with one potential, a second search with twice the tries found a path more than 0.1 eV lower, or one with no barrier, in 16, where barriers averaged 0.9 eV. Three slower ones hadn't ended, and neither search can find a mechanism that wasn't among its routes.", "In our DFT code, a finer k-mesh moved barriers and reaction energies by under 0.01 eV on average (under 1%), and by 0.17 eV at most.", "Energies are electronic ones, extrapolated to no smearing, with no zero-point, thermal or entropy terms and no spin–orbit coupling. They hold for this slab and coverage, and the slab's size wasn't varied for this case."], "doubts": ["Some of these results are doubtful; see the notes after them."], "reacting_bonds": {"site_and_mechanism": "at the grafted B, with the molecule's hydrogen going straight to the Cl", "bonds_to_form": ["H158–Cl156", "B154–O157"], "bonds_to_break": ["O157–H158"], "bonds_free_to_break_or_stay": ["B154–Cl156"]}, "outcome": "Two saddles were found on the path. The path's largest rise is from the path's end to the products apart.", "values": [{"quantity": "barrier", "definition": "The energy of saddle 2 less that of the path's start. It's the path's largest rise from a minimum to a later saddle.", "eV": {"r²SCAN+rVV10": 0.43, "HSE06-D3(BJ)": 0.47, "rev-vdW-DF2": 0.43, "RPBE": 0.64}, "agreement": "The slab's 3 methods with dispersion span 0.04 eV, or 9% of r²SCAN+rVV10's value.", "zero_point_term_to_add_eV": {"r²SCAN+rVV10": -0.02}}, {"quantity": "saddle's energy from the gas", "definition": "The energy of saddle 2 less that of the reactants apart. It's negative where the saddle lies below the gas's level.", "eV": {"r²SCAN+rVV10": -0.29, "HSE06-D3(BJ)": -0.19, "rev-vdW-DF2": -0.23, "RPBE": 0.38}, "agreement": "The slab's 3 methods with dispersion agree on the sign, and span 0.10 eV, or 34% of r²SCAN+rVV10's value. RPBE, without dispersion, has the opposite sign to r²SCAN+rVV10.", "zero_point_term_to_add_eV": {"r²SCAN+rVV10": 0.07}}, {"quantity": "reverse barrier", "definition": "The energy of saddle 2 less that of the path's end. It's the largest such rise on the way back from the path's end.", "eV": {"r²SCAN+rVV10": 0.84, "HSE06-D3(BJ)": 0.84, "rev-vdW-DF2": 0.79, "RPBE": 0.96}, "agreement": "The slab's 3 methods with dispersion span 0.05 eV, or 6% of r²SCAN+rVV10's value.", "zero_point_term_to_add_eV": {"r²SCAN+rVV10": 0.02}}, {"quantity": "largest rise", "definition": "Each method's own largest rise from one state to a later one, between the reactants and the products, among the states that it calculated. In r²SCAN+rVV10 it's from the path's end to the products apart.", "eV": {"r²SCAN+rVV10": 0.48, "HSE06-D3(BJ)": 0.47, "rev-vdW-DF2": 0.44, "RPBE": 0.64}, "agreement": "The slab's 3 methods with dispersion span 0.04 eV, or 8% of r²SCAN+rVV10's value.", "zero_point_term_to_add_eV": {"r²SCAN+rVV10": -0.05}}, {"quantity": "adsorption energy", "definition": "The energy of the path's start less that of the reactants apart. It's negative where the gas binds, before it reacts. Only places near the reacting sites were searched.", "eV": {"r²SCAN+rVV10": -0.72, "HSE06-D3(BJ)": -0.66, "rev-vdW-DF2": -0.66, "RPBE": -0.26}, "agreement": "The slab's 3 methods with dispersion agree on the sign, and span 0.06 eV, or 8% of r²SCAN+rVV10's value. RPBE, without dispersion, has the same sign as r²SCAN+rVV10.", "zero_point_term_to_add_eV": {"r²SCAN+rVV10": 0.09}}, {"quantity": "reaction energy", "definition": "The energy of the products apart less that of the reactants apart. It's negative where the step releases energy. The surface after was relaxed from this path's end, and may not be in its lowest form.", "eV": {"r²SCAN+rVV10": -0.65, "HSE06-D3(BJ)": -0.57, "rev-vdW-DF2": -0.58, "RPBE": -0.5}, "agreement": "The slab's 3 methods with dispersion agree on the sign, and span 0.08 eV, or 12% of r²SCAN+rVV10's value. RPBE, without dispersion, has the same sign as r²SCAN+rVV10.", "zero_point_term_to_add_eV": {"r²SCAN+rVV10": 0.01}}, {"quantity": "reaction energy to the lowest product found", "definition": "The same equation's energy, to the lowest product of a separate search over sites and conformers, which a learned potential proposed and DFT relaxed. No path to that product was calculated. This case's series take this value. Its route or site, before it relaxed: at the grafted B, with the molecule's hydrogen going straight to the Cl. In it B154 is bonded to O114, O157 and Cl156; O157 is bonded to H159 and B154.", "eV": {"r²SCAN+rVV10": -0.74, "HSE06-D3(BJ)": -0.67, "rev-vdW-DF2": -0.69, "RPBE": -0.62}, "agreement": "The slab's 3 methods with dispersion agree on the sign, and span 0.07 eV, or 9% of r²SCAN+rVV10's value. RPBE, without dispersion, has the same sign as r²SCAN+rVV10."}, {"quantity": "reaction energy before anything leaves", "definition": "The energy of the path's end less that of the reactants apart.", "eV": {"r²SCAN+rVV10": -1.13, "HSE06-D3(BJ)": -1.03, "rev-vdW-DF2": -1.02, "RPBE": -0.58}, "agreement": "The slab's 3 methods with dispersion agree on the sign, and span 0.11 eV, or 10% of r²SCAN+rVV10's value. RPBE, without dispersion, has the same sign as r²SCAN+rVV10.", "zero_point_term_to_add_eV": {"r²SCAN+rVV10": 0.05}}, {"quantity": "desorption energy of what leaves", "definition": "The energy of the products apart less that of the path's end. It includes the surface's relaxation afterwards, and no barrier to it was searched for.", "eV": {"r²SCAN+rVV10": 0.48, "HSE06-D3(BJ)": 0.47, "rev-vdW-DF2": 0.44, "RPBE": 0.07}, "agreement": "The slab's 3 methods with dispersion agree on the sign, and span 0.04 eV, or 8% of r²SCAN+rVV10's value. RPBE, without dispersion, has the same sign as r²SCAN+rVV10.", "zero_point_term_to_add_eV": {"r²SCAN+rVV10": -0.05}}], "rate_constants": {"about": "log₁₀ of rates in s⁻¹ over one saddle at one site, by harmonic transition-state theory. Each takes its method's energies, and r²SCAN+rVV10's quantum vibrations of the atoms that the zero-point terms cover, with those under 50 cm⁻¹ raised to that. The spread is that of the methods with dispersion. It isn't the whole error, since tunnelling, other paths, anharmonic motion and the other atoms' entropy are left out. None is given where a barrier is too low for the theory, or from a molecule that the method binds by under 3kT. They haven't been checked against measurements, and aren't rates of growth or etching.", "tables": [{"of": "From the gas over saddle 2. It's for a free site and an ideal gas at 1 Torr, and holds while adsorbed molecules mostly desorb again. None is given where they would mostly fill the site.", "rates": [{"celsius": 100, "log10_per_second": {"r²SCAN+rVV10": 4.6, "HSE06-D3(BJ)": 3.2, "rev-vdW-DF2": 3.8, "RPBE": -4.5}, "spread_in_decades": 1.4}, {"celsius": 200, "log10_per_second": {"r²SCAN+rVV10": 3.8, "HSE06-D3(BJ)": 2.7, "rev-vdW-DF2": 3.2, "RPBE": -3.4}, "spread_in_decades": 1.1}, {"celsius": 300, "log10_per_second": {"r²SCAN+rVV10": 3.3, "HSE06-D3(BJ)": 2.4, "rev-vdW-DF2": 2.8, "RPBE": -2.6}, "spread_in_decades": 0.9}, {"celsius": 400, "log10_per_second": {"r²SCAN+rVV10": 2.9, "HSE06-D3(BJ)": 2.2, "rev-vdW-DF2": 2.5, "RPBE": -2.1}, "spread_in_decades": 0.7}]}, {"of": "From the path's start over saddle 2. The molecule can desorb instead, so this doesn't rank gases by how readily they react.", "rates": [{"celsius": 100, "log10_per_second": {"r²SCAN+rVV10": 6.1, "HSE06-D3(BJ)": 5.6, "rev-vdW-DF2": 6.1, "RPBE": 3.3}, "spread_in_decades": 0.5}, {"celsius": 200, "log10_per_second": {"r²SCAN+rVV10": 7.2, "HSE06-D3(BJ)": 6.8, "rev-vdW-DF2": 7.1, "RPBE": 5.0}, "spread_in_decades": 0.4}, {"celsius": 300, "log10_per_second": {"r²SCAN+rVV10": 7.8, "HSE06-D3(BJ)": 7.5, "rev-vdW-DF2": 7.8, "RPBE": 6.0}, "spread_in_decades": 0.3}, {"celsius": 400, "log10_per_second": {"r²SCAN+rVV10": 8.3, "HSE06-D3(BJ)": 8.1, "rev-vdW-DF2": 8.3, "RPBE": null}, "spread_in_decades": 0.2}]}, {"of": "Backwards from the path's end over saddle 2. The molecule can desorb instead, so this doesn't rank gases by how readily they react.", "rates": [{"celsius": 100, "log10_per_second": {"r²SCAN+rVV10": 0.1, "HSE06-D3(BJ)": 0.1, "rev-vdW-DF2": 0.8, "RPBE": null}, "spread_in_decades": 0.7}, {"celsius": 200, "log10_per_second": {"r²SCAN+rVV10": 2.5, "HSE06-D3(BJ)": 2.5, "rev-vdW-DF2": 3.1, "RPBE": null}, "spread_in_decades": 0.6}, {"celsius": 300, "log10_per_second": {"r²SCAN+rVV10": 4.1, "HSE06-D3(BJ)": 4.1, "rev-vdW-DF2": 4.6, "RPBE": null}, "spread_in_decades": 0.5}, {"celsius": 400, "log10_per_second": {"r²SCAN+rVV10": 5.2, "HSE06-D3(BJ)": 5.2, "rev-vdW-DF2": 5.6, "RPBE": null}, "spread_in_decades": 0.4}]}]}, "notes": ["HSE06-D3(BJ)'s exact exchange is on VASP's coarser grid (PRECFOCK = Fast). "], "states": {"about": "All of these are r²SCAN+rVV10's, unless a key names another method. An atom's number is its place in the cell, and a bonded neighbour is any atom within about 1.3 times the sum of the covalent radii, which at a saddle can be a mere contact. Energies count from the surface before the step, with any arriving gas far away. An imaginary wavenumber is from DFT's curvature along a direction that the optimiser's model gave, so its size is roughly a lower limit. Stiff vibrations are the harmonic ones above 1300 cm⁻¹, of the atoms around the reacting bonds alone. A slab's gap and edges are those of the whole thin slab at its k-points, surface states and underside included, so they aren't the material's own. Where a molecule has no bound empty level, its LUMO is a state of its box. The dipole is the whole cell's, and is positive where its positive end is on top. Bader's charges are from VASP's smooth valence density, in basins that critic2 found, and in tests lay up to 0.23 e from those of our DFT code (about 6% of Si's, and 10% of H's). ", "in_order": [{"state": "the surface before the step", "is": "a minimum", "lengths_Å": {"B154–Cl156": 1.8}, "stiff_vibrations_per_cm": [1417], "bonded_neighbours_Å": {"B154": "O114 1.31, Cl155 1.80, Cl156 1.80", "Cl156": "B154 1.80"}, "bader_charges_e": {"B154": 2.17, "Cl156": -0.72}, "gap_eV": {"r²SCAN+rVV10": 5.23, "HSE06-D3(BJ)": 5.98}, "band_edges_from_the_vacuum_eV": {"r²SCAN+rVV10": {"highest_filled": -6.19, "lowest_empty": -0.96}, "HSE06-D3(BJ)": {"highest_filled": -6.97, "lowest_empty": -0.99}}, "dipole_e_Å": 0.37}, {"state": "the arriving gas", "is": "a molecule of H₂O", "lengths_Å": {"O157–H158": 0.96}, "stiff_vibrations_per_cm": [1629, 3778, 3882], "bonded_neighbours_Å": {"O157": "H158 0.96, H159 0.96", "H158": "O157 0.96"}, "bader_charges_e": {"O157": -1.25, "H158": 0.62}, "homo_lumo_gap_eV": {"r²SCAN+rVV10": 7.19, "HSE06-D3(BJ)": 7.95}}, {"state": "the path's start", "is": "a minimum", "energy_eV": -0.72, "lengths_Å": {"H158–Cl156": 2.98, "B154–O157": 4.31, "O157–H158": 0.96, "B154–Cl156": 1.81}, "stiff_vibrations_per_cm": [1427, 1616, 3235, 3843], "bonded_neighbours_Å": {"B154": "O114 1.30, Cl155 1.79, Cl156 1.81", "Cl156": "B154 1.81", "O157": "H158 0.96, H159 0.99", "H158": "O157 0.96"}, "bader_charges_e": {"B154": 2.17, "Cl156": -0.72, "O157": -1.32, "H158": 0.64, "sum over the atoms from the gas": -0.02}, "gap_eV": {"r²SCAN+rVV10": 5.23, "HSE06-D3(BJ)": 5.96}, "dipole_e_Å": 0.42}, {"state": "saddle 1", "is": "a saddle", "energy_eV": -0.3, "lengths_Å": {"H158–Cl156": 2.58, "B154–O157": 2.07, "O157–H158": 0.96, "B154–Cl156": 1.87}, "angles_deg": {"O157–H158–Cl156": 96, "B154–Cl156–H158": 64, "H158–O157–B154": 100, "Cl156–B154–O157": 92}, "stiff_vibrations_per_cm": [1314, 1629, 3151, 3781], "bonded_neighbours_Å": {"B154": "O114 1.33, Cl155 1.82, Cl156 1.87", "Cl156": "B154 1.87", "O157": "H158 0.96, H159 1.00", "H158": "O157 0.96"}, "bader_charges_e": {"B154": 2.16, "Cl156": -0.72, "O157": -1.29, "H158": 0.65}, "gap_eV": {"r²SCAN+rVV10": 5.16, "HSE06-D3(BJ)": 5.91}, "dipole_e_Å": 0.42}, {"state": "intermediate 1", "is": "a minimum", "energy_eV": -0.41, "lengths_Å": {"H158–Cl156": 2.43, "B154–O157": 1.61, "O157–H158": 0.97, "B154–Cl156": 1.97}}, {"state": "saddle 2", "is": "a saddle", "energy_eV": -0.29, "lengths_Å": {"H158–Cl156": 2.08, "B154–O157": 1.51, "O157–H158": 0.99, "B154–Cl156": 2.42}, "angles_deg": {"O157–H158–Cl156": 121, "B154–Cl156–H158": 51, "H158–O157–B154": 101, "Cl156–B154–O157": 84}, "stiff_vibrations_per_cm": [1339, 1658, 1858, 3270], "bonded_neighbours_Å": {"B154": "O114 1.33, O157 1.51, Cl155 1.81", "Cl156": "none", "O157": "H158 0.99, H159 1.08, B154 1.51", "H158": "O157 0.99"}, "bader_charges_e": {"B154": 2.23, "Cl156": -0.7, "O157": -1.43, "H158": 0.67}, "gap_eV": {"r²SCAN+rVV10": 5.26, "HSE06-D3(BJ)": 5.91}, "dipole_e_Å": 0.05}, {"state": "the path's end", "is": "a minimum", "energy_eV": -1.13, "lengths_Å": {"H158–Cl156": 1.33, "B154–O157": 1.37, "O157–H158": 1.65, "B154–Cl156": 3.8}, "stiff_vibrations_per_cm": [1315, 1421, 2229, 3156], "bonded_neighbours_Å": {"B154": "O114 1.33, O157 1.37, Cl155 1.81", "Cl156": "H158 1.33", "O157": "H159 1.00, B154 1.37", "H158": "Cl156 1.33"}, "bader_charges_e": {"B154": 2.3, "Cl156": -0.47, "O157": -1.46, "H158": 0.43}, "gap_eV": {"r²SCAN+rVV10": 5.33, "HSE06-D3(BJ)": 6.09}, "dipole_e_Å": 0.13}, {"state": "the surface after the step", "is": "a minimum", "lengths_Å": {"B154–O157": 1.36}, "stiff_vibrations_per_cm": [1413, 3368], "bonded_neighbours_Å": {"B154": "O114 1.34, O157 1.36, Cl155 1.81", "O157": "H159 0.98, B154 1.36"}, "bader_charges_e": {"B154": 2.3, "O157": -1.47}, "gap_eV": {"r²SCAN+rVV10": 5.29, "HSE06-D3(BJ)": 6.04}, "band_edges_from_the_vacuum_eV": {"r²SCAN+rVV10": {"highest_filled": -6.35, "lowest_empty": -1.06}, "HSE06-D3(BJ)": {"highest_filled": -7.12, "lowest_empty": -1.08}}, "dipole_e_Å": 0.25}, {"state": "the leaving gas", "is": "a molecule of HCl", "lengths_Å": {"H158–Cl156": 1.28}, "stiff_vibrations_per_cm": [2976], "bonded_neighbours_Å": {"Cl156": "H158 1.28", "H158": "Cl156 1.28"}, "bader_charges_e": {"Cl156": -0.3, "H158": 0.3}, "homo_lumo_gap_eV": {"r²SCAN+rVV10": 7.79, "HSE06-D3(BJ)": 8.3}}]}, "structures": {"about": "Positions in Å of the reacting groups and the atoms that hold them, with the vacuum along +z. The slab is periodic in its plane, so two bonded atoms may be printed a cell apart. The minima and saddles are r²SCAN+rVV10's.", "the path's start": "O114 1.65 6.75 12.88; B154 1.71 6.73 14.18; Cl155 2.76 7.74 15.22; Cl156 0.68 5.66 15.22; O157 -2.54 6.68 14.88; H158 -2.12 6.54 15.73; H159 -1.90 6.37 14.19", "saddle 1": "O114 1.64 6.73 12.90; B154 1.67 6.70 14.23; Cl155 2.56 7.93 15.24; Cl156 1.58 5.12 15.22; O157 -0.24 7.26 14.79; H158 -0.29 6.83 15.65; H159 -0.77 6.70 14.15", "saddle 2": "O114 1.61 6.69 12.81; B154 1.45 6.73 14.14; Cl155 2.50 7.69 15.25; Cl156 1.62 4.61 15.30; O157 0.02 6.71 14.64; H158 0.07 5.99 15.32; H159 -0.64 6.41 13.84", "the path's end": "O114 1.61 6.72 12.73; B154 1.47 6.63 14.05; Cl155 2.79 7.00 15.23; Cl156 0.07 3.51 15.71; O157 0.30 6.27 14.68; H158 0.23 4.81 15.43; H159 -0.42 6.16 14.01"}, "notes_on_the_results": {"doubts": ["Another proposed path, which might be lower, came to nothing in DFT. It reacted in another way first."]}, "run_times": ["search for the lowest product with the learned potential PET-MAD and D3(BJ), 2 runs (158 to 159 atoms): 299 to 456 s each on 16 vCPUs (Intel Xeon).", "first guesses at the step's saddles with the learned potential PET-MAD and D3(BJ), 2 runs (158 to 159 atoms): 375 to 589 s each on 16 vCPUs (AMD EPYC, Intel Xeon).", "relaxations with a learned potential, and not DFT, 3 runs (156 to 159 atoms): 29 to 48 s each on one shared H100.", "checks of the proposed structures with the learned potential PET-MAD and D3(BJ), 3 runs (158 to 159 atoms): 38 to 303 s each on 8 vCPUs (AMD EPYC, Intel Xeon).", "r²SCAN+rVV10 relaxation in VASP, with the learned potential PET-MAD choosing the steps (154 atoms): 700 s on 16 vCPUs (AMD EPYC).", "r²SCAN+rVV10 single point in VASP, after a rough start in RPBE, 20 runs (154 to 159 atoms): 298 to 1,105 s each on 32 vCPUs (AMD EPYC, Intel Xeon).", "r²SCAN+rVV10 relaxation of a molecule in VASP, with the learned potential PET-MAD choosing the steps, 3 runs (2 to 4 atoms): 64 to 182 s each on 8 vCPUs (AMD EPYC, Intel Xeon).", "r²SCAN+rVV10 single point of a molecule in VASP, after a rough start in RPBE, 3 runs (2 to 4 atoms): 81 to 108 s each on 8 vCPUs (AMD EPYC, Intel Xeon).", "r²SCAN+rVV10 relaxation in VASP, with the learned potential PET-MAD choosing the steps, 14 runs (156 to 159 atoms): 310 to 736 s each on 32 vCPUs (AMD EPYC, Intel Xeon).", "relaxations with the learned potential PET-MAD and D3(BJ), 2 runs (156 to 157 atoms): 140 to 243 s each on 16 vCPUs (AMD EPYC).", "search for the step's paths with the learned potential PET-MAD and D3(BJ) (159 atoms): 9,105 s on 16 vCPUs (AMD EPYC).", "searches for saddles and their ends with a learned potential, and not DFT, 3 runs (159 atoms): 10 to 424 s each on one shared H100.", "turning groups about their bonds, with no energies: 2 s on 4 vCPUs (AMD EPYC).", "r²SCAN+rVV10 search for saddles and their ends in VASP, with the learned potential PET-MAD choosing the steps (159 atoms): 21,849 s on 32 vCPUs (Intel Xeon).", "rev-vdW-DF2 single point in VASP, after a rough start in RPBE, 7 runs (156 to 159 atoms): 232 to 384 s each on 16 vCPUs (AMD EPYC, Intel Xeon).", "RPBE single point in VASP, after a rough start in RPBE, 7 runs (156 to 159 atoms): 203 to 317 s each on 16 vCPUs (AMD EPYC, Intel Xeon).", "HSE06-D3(BJ) single point in VASP, after a rough start in RPBE, 7 runs (156 to 159 atoms): 514 to 975 s each on 32 vCPUs (AMD EPYC, Intel Xeon).", "rev-vdW-DF2 single point of a molecule in VASP, after a rough start in RPBE, 2 runs (2 to 3 atoms): 30 to 31 s each on 8 vCPUs (AMD EPYC, Intel Xeon).", "RPBE single point of a molecule in VASP, after a rough start in RPBE, 2 runs (2 to 3 atoms): 15 to 17 s each on 8 vCPUs (AMD EPYC, Intel Xeon).", "HSE06-D3(BJ) single point of a molecule in VASP, after a rough start in RPBE, 2 runs (2 to 3 atoms): 19 to 25 s each on 8 vCPUs (AMD EPYC, Intel Xeon).", "r²SCAN+rVV10 force constants by finite differences in VASP, 6 runs (156 to 159 atoms): 1,951 to 4,217 s each on 32 vCPUs (AMD EPYC, Intel Xeon).", "r²SCAN+rVV10 force constants by finite differences in VASP, 2 runs (2 to 3 atoms): 249 to 363 s each on 8 vCPUs (AMD EPYC, Intel Xeon)."]}